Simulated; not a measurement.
{"formula": "Cs2La2ZrSe6", "space_group": "C2/m", "property": "orbital make-up of the electronic states", "method": {"name": "r²SCAN+rVV10, with Löwdin's projections of the states", "program": "our DFT code", "known_error": "In our tests on 61 crystals, our DFT code and VASP agreed within 0.05 eV on a centre and 1 point on a share nine times in ten, but another choice of orbitals often changes a share by 10 to 60% of itself, and typically moves a centre by 0.1 eV, or by 0.3 for an early metal's d and 0.7 for a metal's p."}, "notes": ["Our DFT code projects the states on free atoms' orbitals, made orthogonal by Löwdin's method, and our own script averages over energy, so counts and shares are approximate.", "A shell's centre is the mean energy of the middle 80% of its filled states, over all its element's atoms, and its marks are the means around their 10% and 90% points. Its count includes its share of the bonds, so a formally empty shell has one too.", "Energies are from the valence-band top, and states are counted down to −12 eV, or −17 for Cs 5p, La 5d, Zr 4d and Se 4p. A shell may have gaps between its marks, so its centre is a mean and needn't be a level. Weight in a distant band can pull a mark far out, and the centre too.", "The shares of the highest filled and the lowest empty state are means over any states that are degenerate with them. Those within 0.3 eV can differ, since a flatter band nearby can outweigh that state.", "The rest of the states lies in shells that aren't named, such as most elements' outer s, or in no orbital, as between the atoms. Most metals' empty p shells aren't projected on, so their neighbours' counts and shares take in part of that weight.", "The empty d shell of Cs isn't projected on, so the other atoms' shares take in part of that weight.", "The d shell of La is wide enough to take in part of the neighbours' states, so its weight in the filled states can be too high.", "The f shell of La is empty in the free atom, so its count is mixed in from other states, and its weight in the filled states depends much on the projection.", "r²SCAN puts the empty f levels of La too low, so their share of the lowest empty states can be too high.", "These states are calculated without spin–orbit coupling, which would split Cs 5p and Se 4p.", "The remaining notes are on the crystal's structure and ground state.", "The gap in r²SCAN+rVV10 is typically 20 to 30% too narrow, by our tests."], "values": {"filled_shells": {"Cs 5p": {"electrons_per_atom": 6.0, "centre_eV": -7.98, "lower_mark_eV": -8.3, "upper_mark_eV": -7.8}, "La 5d": {"electrons_per_atom": 1.8, "centre_eV": null, "lower_mark_eV": null, "upper_mark_eV": -0.8}, "La 4f": {"electrons_per_atom": 0.2, "centre_eV": -0.75, "lower_mark_eV": -3.7, "upper_mark_eV": -0.2}, "Zr 4d": {"electrons_per_atom": 2.5, "centre_eV": null, "lower_mark_eV": null, "upper_mark_eV": -1.4}, "Se 4p": {"electrons_per_atom": 4.8, "centre_eV": -1.37, "lower_mark_eV": -2.5, "upper_mark_eV": -0.3}}, "shares_within_0.3_eV_of_the_valence_band_top_percent": {"Se 4p": 90, "La 4f": 4, "La 5d": 2, "the rest": 3}, "shares_within_0.3_eV_of_the_conduction_band_bottom_percent": {"Zr 4d": 47, "La 5d": 27, "Se 4p": 12, "La 4f": 3, "the rest": 10}, "shares_of_the_highest_filled_state_percent": {"Se 4p": 92, "La 4f": 6, "La 5d": 1, "the rest": 2}, "shares_of_the_lowest_empty_state_percent": {"Zr 4d": 41, "La 5d": 32, "Se 4p": 11, "La 4f": 1, "the rest": 14}}, "structure": {"cell": {"a": 7.393, "b": 12.658, "c": 8.8, "beta": 106.87}, "sites": [["Cs", "4g", 0, 0.1729, 0], ["La", "4h", 0, 0.3336, 0.5], ["Zr", "2c", 0, 0, 0.5], ["Se", "4i", 0.2389, 0, 0.3152], ["Se", "8j", 0.2179, 0.1524, 0.6859]], "relaxed_in": "r²SCAN+rVV10", "starting_structure": "a calculated one from the Alexandria database"}, "ground_state": {"method": "r²SCAN+rVV10", "program": "our DFT code", "energy_above_hull_meV_per_atom": 42, "magnetic_order": "none"}, "notes_on_the_results": {"notes": ["Part of La 5d lies far down, among the s bands, which pull its lower mark down to −10.9 eV, and can pull its centre too, which comes out at −2.54 eV, so neither is given as a value.", "Part of Zr 4d lies far down, among the s bands, which pull its lower mark down to −7.6 eV, and can pull its centre too, which comes out at −2.18 eV, so neither is given as a value.", "The highest energy at which Cs 5p holds most of the states is −7.74 eV, and the next band begins 4.70 eV above that."]}, "run_times": {"this_property": ["Our DFT code, r²SCAN+rVV10 single point with density of states (11 atoms, 48 k-points, 567-point k-mesh for the density of states): 64 s on 16 vCPUs (Intel Xeon)."]}}